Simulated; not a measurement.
{"formula": "Hf2Cd", "space_group": "I4/mmm", "property": "surface energy and work function", "of": {"face": "(1 0 1)", "terminations": ["Cd, with Hf at 0.98 Å beneath it as cut", "Hf, with Hf at 1.03 Å beneath it as cut"]}, "method": {"name": "r²SCAN on a slab", "program": "dft", "known_error": "In our r²SCAN tests, work functions were 0.2 eV too low on average and up to 0.7 (37 faces of 16 crystals), and five elements' mean surface energies within 21% of measurement; compounds' are untested."}, "notes": ["The surface stress is rough: in our test on one face of a metal, it went from 0.8 to 1.9 N/m with the mesh and the thickness.", "The slab's two sides differ, so its energy and stress are their means, and any pair of numbers is in the order of the terminations.", "The slab is bare and stoichiometric. A learned potential (PET-OMat) chose its cut and starting positions, from which r²SCAN relaxed it, with its middle held. A reconstruction may have been missed, and no other thickness was tried.", "The values leave out spin–orbit coupling."], "structure": {"cell": {"a": 3.065, "c": 13.796}, "sites": [["Hf", "4e", 0, 0, 0.3279], ["Cd", "2a", 0, 0, 0]], "relaxed_in": "r²SCAN", "starting_structure": "a calculated one from the Materials Project", "slab": {"atoms": 15, "thickness_A": 15.0, "surface_cell": {"a": 3.06, "b": 7.23, "gamma": 102.2}}}, "values": {"mean_surface_energy_J_per_m2": 1.88, "work_function_eV": [4.13, 3.59], "mean_tensile_surface_stress_averaged_over_directions_N_per_m": 1.4, "outer_atoms_move_out_from_slab_middle_A": [{"Cd": -0.1}, {"Hf": -0.15}]}, "ground_state": {"method": "r²SCAN", "program": "dft", "energy_above_hull_meV_per_atom": 0, "magnetic_order": "none"}, "notes_on_the_results": {"notes": ["The cut breaks 18.5 Hf–Cd (3.21 Å), 18.5 Hf–Hf (3.05 to 3.06 Å) and 4.6 Cd–Cd (3.06 Å) bonds per nm², for the two new faces together.", "Another cut of this face gives 1.86 J/m²."]}, "run_times": {"this_property": ["The learned potential PET-OMat, first guess at the structure, which DFT may not use (3 atoms): 15 s on 4 vCPUs (AMD EPYC).", "The learned potential PET-OMat, screening and relaxations of candidate slabs, 3 runs (at most 112 atoms): from 26 s (1 face) to 93 s (13 faces) on 16 vCPUs (AMD EPYC), summing to 2.5 min.", "r²SCAN relaxation in a fixed cell, 2 runs (cell with vacuum, 4 steps): 36 s (6 atoms, 144 k-points) and 95 s (18 atoms, 60 k-points) on 4 vCPUs.", "r²SCAN relaxation in a fixed cell, 2 runs (cell with vacuum): 49 s (15 atoms, 60 k-points, 5 steps) and 73 s (30 atoms, 36 k-points, 4 steps) on 16 vCPUs (AMD EPYC).", "r²SCAN single point, 5 runs: from 30 s (6 atoms, 324 k-points, cell with vacuum) to 76 s (3 atoms, 3,276 k-points) on 4 vCPUs, summing to 4.3 min.", "r²SCAN single point, 3 runs (cell with vacuum): from 53 s (18 atoms, 126 k-points) to 71 s (30 atoms, 72 k-points) on 16 vCPUs (AMD EPYC), summing to 3.1 min.", "Together these used 2.5 vCPU-hours.", "These runs were for 4 cuts of its faces together."]}}